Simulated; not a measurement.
{"formula": "La3AgAu", "space_group": "Cmcm", "property": "electric field gradients and quadrupole couplings", "method": {"name": "r²SCAN", "program": "dft", "known_error": "These runs use the DFT code's usual PAW data, as the ground state did."}, "notes": ["The gradients are for atoms at rest. Vzz is the tensor's principal value of largest size. A coupling is the size of eQVzz/h, for the isotope's tabulated quadrupole moment Q (Stone, IAEA, INDC(NDS)-0833, 2021). A site's number counts its element's sites in the structure's order.", "Spin–orbit coupling is left out, which can move the gradients at and beside Au. In our tests it moved some heavy elements' by next to nothing, and Bi's in Bi₂Se₃ by over half.", "At La1, La2, La3 and Ag, a coarser mesh of k-points may change the gradient by up to a quarter, or by 0.04 × 10²¹ V/m² where it is small.", "The gradients are those of the magnetic state, whose order, uneven filling of the orbitals or slight distortion can give a site a gradient or an asymmetry that the structure's symmetry forbids. Where it makes a site's atoms differ, the largest is given. An NQR line leaves out the hyperfine field of that order, which would split it.", "The remaining notes are on the crystal's structure and ground state.", "r²SCAN can give a metal moments that are too large, or that the real one lacks, and can choose the wrong order."], "caution": "Some of these results are doubtful; see the notes after them.", "structure": {"cell": {"a": 5.4, "b": 20.344, "c": 5.405}, "sites": [["La", "4c", 0, 0.0679, 0.25], ["La", "4c", 0, 0.2494, 0.25], ["La", "4c", 0, 0.4314, 0.25], ["Ag", "4c", 0, 0.8447, 0.25], ["Au", "4c", 0, 0.6564, 0.25]], "relaxed_in": "r²SCAN", "starting_structure": "a calculated one from the Alexandria database"}, "values": {"sites": {"La1": {"Vzz_1e21_V_per_m2": 2.71, "asymmetry": 0.66, "isotope": "139La", "quadrupole_coupling_size_MHz": 13.5, "highest_NQR_line_MHz": 2.76}, "La2": {"Vzz_1e21_V_per_m2": 1.66, "asymmetry": 0.09, "isotope": "139La", "quadrupole_coupling_size_MHz": 8.28, "highest_NQR_line_MHz": 1.77}, "La3": {"Vzz_1e21_V_per_m2": 3.12, "asymmetry": 0.61, "isotope": "139La", "quadrupole_coupling_size_MHz": 15.6, "highest_NQR_line_MHz": 3.2}, "Ag": {"Vzz_1e21_V_per_m2": -2.71, "asymmetry": 0.06}, "Au": {"Vzz_1e21_V_per_m2": -3.33, "asymmetry": 0.23, "Vzz_axis": "along b", "isotope": "197Au", "quadrupole_coupling_size_MHz": 44.1, "highest_NQR_line_MHz": 22.2}}}, "ground_state": {"method": "r²SCAN", "program": "dft", "energy_above_hull_meV_per_atom": 41, "magnetic_order": "antiferromagnetic"}, "notes_on_the_results": {"notes": ["At Au, a coarser mesh of k-points changes the gradient by 9%.", "By Löwdin's projections in the DFT code, Au's d orbitals hold 9.58 electrons, and dxy + dx²−y² − (dxz + dyz)/2 − dz² is −0.01, with z along the axis of Vzz. These counts move charge from anions to cations, so they compare only between sites with like neighbours, and to about 0.03 electron. A positive imbalance makes Vzz more positive, but uneven p orbitals, which aren't counted, often outweigh it.", "The gradient at Au is less sure than the known error says. Those of linear gold(I) were 11 to 38% too small, and those of square-planar gold(III) up to 1.9 mm/s off, most of all where the measured one is near zero."]}, "run_times": {"this_property": ["r²SCAN single point with electric field gradients (20 atoms, 324 k-points, spin-polarised): 4.4 min on 16 vCPUs (Intel Xeon).", "r²SCAN single point with electric field gradients on a coarser k-mesh as a check (20 atoms, 160 k-points, spin-polarised): 1.8 min on 16 vCPUs (Intel Xeon).", "r²SCAN single point (20 atoms, 160 k-points, spin-polarised): 2.1 min on 16 vCPUs (AMD EPYC).", "Together these used 2.2 vCPU-hours."]}}